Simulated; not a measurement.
{"formula": "Li2YTl", "space_group": "Fm-3m", "property": "relaxed structure and formation energy", "method": {"name": "r²SCAN", "program": "our DFT code", "known_error": "On alloys and other crystals with few anions or none in our tests, it missed measured formation enthalpies by 0.05 eV per atom and volumes by 1.5% on average. Its competing phases and elements may have used any of our builds. Put on one zero, their energies agreed within 0.13 meV per atom in nine of ten, but about one magnetic run in fifty ended in another state."}, "notes": ["A learned potential took the relaxation's first steps, and DFT finished it. No distortion of lower symmetry was looked for, except any that an order of spins or orbitals brings, so the crystal may be unstable against one.", "The values with spin–orbit coupling rest on a further run, with no atom moved. All the others leave it out. In our tests on six compounds, our DFT code and VASP differed by 0.01 eV per atom on average in the coupling's effect on the formation energy.", "The hull is built from a list of measured and predicted phases of these elements, in the same method. Most of those were relaxed by a learned potential and then loosely by DFT, which in a few left the potential's cell as it was.", "In our tests the cohesive energies of 22 transition metals missed by 0.4 eV per atom on average, and a compound carries its elements' errors in proportion.", "Without spin–orbit coupling, which lowers free atoms of Tl, Pb, Bi and Po, the cohesive energy is too high.", "The states at the Fermi level are averaged over about 0.1 eV.", "The formation energy is relative to bcc Li, hcp Y (ferromagnetic in r²SCAN, unlike the real metal; the moments lower that metal by about 40 meV per Y atom) and hcp Tl.", "Our list of phases has no other structure of this formula, so none was compared.", "The relaxed crystal is itself among the listed phases, one from the Materials Project."], "values": {"formation_energy_eV_per_atom": -0.316, "energy_above_hull_meV_per_atom": 0, "cohesive_energy_eV_per_atom": 2.66, "band_gap_eV": 0.0, "states_at_fermi_level_per_eV_per_atom": 0.2, "unenhanced_sommerfeld_coefficient_mJ_per_K2_per_mol_of_atoms": 0.46, "density_g_per_cm3": 6.44, "volume_Å3_per_atom": 19.79, "magnetic_order": "none", "formation_energy_with_spin_orbit_eV_per_atom": -0.345, "band_gap_with_spin_orbit_eV": 0.0, "states_at_fermi_level_with_spin_orbit_per_eV_per_atom": 0.21, "dimensions_of_bonding": 3, "is_polar": false, "nearest_neighbours_Å": {"Li–Tl": 2.95, "Li–Y": 2.95}, "neighbours": {"Li": "4 Y at 2.95 Å, 4 Tl at 2.95 Å and 6 Li at 3.41 Å", "Y": "8 Li at 2.95 Å and 6 Tl at 3.41 Å", "Tl": "8 Li at 2.95 Å and 6 Y at 3.41 Å"}, "lowest_mixture_of_other_formulas": [{"formula": "Li13Tl3", "space_group": "Fd-3m", "share_of_atoms": 0.444, "formation_energy_eV_per_atom": -0.218, "structure_is_by_analogy": true}, {"formula": "Y3Tl2", "space_group": "I4/mcm", "share_of_atoms": 0.417, "formation_energy_eV_per_atom": -0.51, "structure_is_by_analogy": true}, {"formula": "Li", "share_of_atoms": 0.139}], "energy_above_that_mixture_meV_per_atom": -7}, "structure": {"cell": {"a": 6.816}, "sites": [["Li", "8c", 0.25, 0.25, 0.25], ["Y", "4a", 0, 0, 0], ["Tl", "4b", 0.5, 0.5, 0.5]], "relaxed_in": "r²SCAN", "before_relaxation": {"source": "a calculated one from the Open Quantum Materials Database", "space_group": "Fm-3m", "cell": {"a": 6.811}, "sites": [["Li", "8c", 0.25, 0.25, 0.25], ["Y", "4a", 0, 0, 0], ["Tl", "4b", 0.5, 0.5, 0.5]]}}, "notes_on_the_results": {"notes": ["No moments survive from a start with parallel spins.", "It has no gap, as the valence and conduction bands overlap, by at least 0.30 eV.", "With spin–orbit coupling it has no gap, as the valence and conduction bands overlap by at least 0.27 eV. Without it there is none, as they overlap by at least 0.30 eV. The two overlaps come from different k-points, so a change in them needn't all be the coupling's."]}, "run_times": {"relaxation_and_ground_state": ["The learned potential PET-MAD, first guess at the structure, which DFT may not use (4 atoms): 11 s on 4 vCPUs (AMD EPYC).", "Our DFT code, r²SCAN single point, 3 runs (4 atoms): from 2 s (432 k-points, light settings) to 4 s (5×5×5 k-mesh, spin-polarised) on 4 vCPUs, summing to 9 s.", "Our DFT code, r²SCAN relaxation, 2 runs (4 atoms): 4 s (8×8×8 k-mesh, 5 steps) and 6 s (14×14×14 k-mesh, 4 steps) on 4 vCPUs (AMD EPYC).", "Our DFT code, r²SCAN single point with band energies, 4 runs (4 atoms, 8×8×8 k-mesh): from 2 s (bands at 16 k-points) to 7 s (bands at 108 k-points) on 4 vCPUs, summing to 15 s.", "Our DFT code, r²SCAN single point with density of states (4 atoms, 12×12×12 k-mesh): 7 s on 4 vCPUs (Intel Xeon).", "Our DFT code, r²SCAN+SOC single point with density of states (4 atoms, 12×12×12 k-mesh): 6 s on 16 vCPUs (Intel Xeon).", "Our DFT code, r²SCAN+SOC single point with band energies (4 atoms, 12×12×12 k-mesh, bands at 9 k-points): 5 s on 4 vCPUs (AMD EPYC).", "Together these used 5.4 vCPU-minutes."]}}